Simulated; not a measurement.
{"formula": "InVBr2F", "space_group": "P4/mmm", "property": "Bader charges", "method": {"name": "r²SCAN+U (U = 1 eV on V), with Bader's analysis of the density", "program": "our DFT code", "known_error": "In our tests on over 100 crystals, our DFT code's and VASP's mean charges of an element differed by 0.01 e in the median, and by about 0.3 e at most, in perchlorates, where our DFT code's match a calculation with all the electrons."}, "notes": ["A Bader charge is not an oxidation state: in a salt it's usually smaller, and in an alloy it also counts how the atoms share the space.", "Our own script averages the atoms' charges, and gives any maximum of the density on a bond between two like atoms of a non-metal or metalloid to those atoms.", "The remaining notes are on the crystal's structure and ground state.", "In our tests on five chlorides and bromides, the gap in r²SCAN with a U was up to 1.5 eV too narrow. We have tested no fluoride, whose gap may be several eV too narrow.", "r²SCAN+U can choose the wrong magnetic order, or give one to a crystal that really has none."], "values": {"mean_charges_e": {"In": 0.76, "V": 1.5, "Br": -0.72, "F": -0.83}, "mean_basin_volumes_Å3": {"In": 28.2, "V": 11.8, "Br": 31.9, "F": 15.2}}, "structure": {"cell": {"a": 5.41, "c": 4.063}, "sites": [["In", "1a", 0, 0, 0], ["V", "1d", 0.5, 0.5, 0.5], ["Br", "2e", 0, 0.5, 0.5], ["F", "1c", 0.5, 0.5, 0]], "relaxed_in": "r²SCAN+U (U = 1 eV on V)", "starting_structure": "a calculated one from the Alexandria database"}, "ground_state": {"method": "r²SCAN+U", "program": "our DFT code", "energy_above_hull_meV_per_atom": 96, "magnetic_order": "antiferromagnetic"}, "run_times": {"this_property": ["Our DFT code, r²SCAN+U single point with Bader charges (10 atoms, 192 k-points, spin-polarised): 36 s on 4 vCPUs (Intel Xeon)."]}}